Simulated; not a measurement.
{"formula": "Sm(CN2)Cl", "space_group": "P2_1/m", "property": "refractive index and optical absorption", "method": {"name": "r²SCAN by independent particles, moved to HSE06's gap, without excitons, local fields, phonons or spin–orbit coupling", "program": "our DFT code", "known_error": "We have no test with 4f electrons held in the core, and in our tests on 54 other crystals with direct gaps over 1.2 eV, it missed the refractive index measured below the gap by 3% on average."}, "notes": ["Local fields, which are strong in a molecule or a molecular ion, would lower the index most along its bonds, and can halve the birefringence. The 4f electrons of Sm are held in the core, so every transition from or to them is missing, and the real crystal can absorb light below these onsets.", "The onsets rest on HSE06's gap, which is too narrow in such halides, and leave out excitons, which lower a real edge and so take back part of that error. In our tests on five, that gap lay from 1.5 eV under the measured edge of absorption to 0.3 above it.", "Coordinates of k are in the reciprocal axes of the conventional cell.", "The remaining notes are on the crystal's structure and ground state.", "Sm is calculated as trivalent, with its 4f electrons held in the core, so their moment and levels are left out. Its PAW file is pslibrary's, regenerated with an added f projector that was set by agreement with VASP.", "Sm's empty 4f level may really lie below the conduction band, and narrow the gap.", "The gap in r²SCAN is usually too narrow, unless a real 4f level lies inside it."], "values": {"refractive_index_at_long_wavelengths": 2.1, "electronic_permittivity": 4.39, "refractive_index_at_589_nm": 2.15, "refractive_index_at_589_nm_by_polarisation": {"at 19° from c": 1.97, "along b": 1.98, "at 10° from a": 2.46}, "birefringence_at_long_wavelengths": 0.447, "birefringence_at_589_nm": 0.495, "abbe_number": 29, "onset_of_direct_absorption_at_1_per_μm_eV": 4.9, "onset_above_band_gap_eV": 0.34, "onset_of_direct_absorption_at_10_per_μm_eV": 5.02, "direct_absorption_at_589_nm_per_μm": 0, "efficiency_of_an_ideal_solar_cell_0.5_μm_thick_by_direct_absorption_percent": 0.0}, "structure": {"cell": {"a": 5.316, "b": 3.812, "c": 7.426, "beta": 99.06}, "sites": [["Sm", "2e", 0.1656, 0.25, 0.2351], ["C", "2e", 0.3504, 0.25, 0.8582], ["N", "2e", 0.1251, 0.25, 0.8829], ["N", "2e", 0.5713, 0.25, 0.8378], ["Cl", "2e", 0.7498, 0.25, 0.4636]], "relaxed_in": "r²SCAN", "starting_structure": "a calculated one, made by putting other elements into a structure from the Materials Project or the Crystallography Open Database and relaxing it with the learned potential PET-OMat"}, "ground_state": {"method": "r²SCAN", "program": "our DFT code", "energy_above_hull_meV_per_atom": 0, "magnetic_order_without_4f_moments": "none"}, "notes_on_the_results": {"notes": ["Every transition is moved up by 0.82 eV, which makes the least direct gap 4.90 eV, as in HSE06. The band gap in HSE06 is 4.56 eV, and without phonons nothing is absorbed between the two.", "The transition across r²SCAN's least direct gap, at a point near k = (0.39, 0, −0.14), is weak: its Kane energy 2|p|²/m is 0.61 eV, as a mean over polarisations. The first transition at that point whose mean Kane energy is 1 eV or more lies 0.91 eV higher.", "The polarisations' onsets lie close together: their spread, from where one reaches 1 per μm to where all do, is 0.07 eV.", "Up to 12 eV, the mean ε₂, smoothed by 0.1 eV, has a peak of 7.2 at 6.8 eV."]}, "run_times": {"this_property": ["Our DFT code, HSE06 single point with band energies (10 atoms, 36 k-points, bands at 5 k-points): 42 s on 16 vCPUs (Intel Xeon).", "Our DFT code, r²SCAN single point with independent-particle optics (10 atoms, 120 k-points, 60-point k-mesh for the optics, 74 bands, k·p interpolation between the k-points): 41 s on 4 vCPUs (Intel Xeon).", "Our DFT code, r²SCAN single point with independent-particle optics (10 atoms, 120 k-points, 1 k-point for the optics, 29 empty bands): 16 s on 4 vCPUs (Intel Xeon).", "Together these used 15 vCPU-minutes."]}}